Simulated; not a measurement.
{"formula": "AmTiO3Cl", "space_group": "C2/m", "property": "orbital make-up of the electronic states", "method": {"name": "r²SCAN, with Löwdin's projections of the states", "program": "our DFT code", "known_error": "In our tests on 61 crystals, our DFT code and VASP agreed within 0.05 eV on a centre and 1 point on a share nine times in ten, but another choice of orbitals often changes a share by 10 to 60% of itself, and typically moves a centre by 0.1 eV, or by 0.3 for an early metal's d and 0.7 for a metal's p."}, "notes": ["Our DFT code projects the states on free atoms' orbitals, made orthogonal by Löwdin's method, and our own script averages over energy, so counts and shares are approximate.", "A shell's centre is the mean energy of the middle 80% of its filled states, over all its element's atoms, and its marks are the means around their 10% and 90% points. Its count includes its share of the bonds, so a formally empty shell has one too.", "What a shell has below the lowest energy that is counted, as in the 2s bands of N, O and F, is left out, so its count can be short.", "Energies are from the valence-band top, and states are counted down to −12 eV. A shell may have gaps between its marks, so its centre is a mean and needn't be a level. Weight in a distant band can pull a mark far out, and the centre too.", "In reality the 5f states of Am are much changed by spin–orbit coupling and by correlation, which are left out, so their figures are only a rough guide.", "The shares of the highest filled and the lowest empty state are means over any states that are degenerate with them. Those within 0.3 eV can differ, since a flatter band nearby can outweigh that state.", "The rest of the states lies in shells that aren't named, such as most elements' outer s, or in no orbital, as between the atoms. Most metals' empty p shells aren't projected on, so their neighbours' counts and shares take in part of that weight.", "The d shell of Am is wide enough to take in part of the neighbours' states, so its weight in the filled states can be too high.", "The remaining notes are on the crystal's structure and ground state.", "Nearly all the compounds of Am from which the hull is built are copies of like elements' compounds, so a missing competing phase is likelier than usual.", "A partly filled 5f shell has several states in r²SCAN, and a calculation can end in one that is up to 0.1 eV per atom above the lowest, with another gap and another ranking of the magnetic orders. In our tests against measurement, r²SCAN bound trivalent americium too weakly, by about 0.8 eV for each Am atom, and tetravalent by 0.4. So it can make americium divalent where it really isn't.", "The ground state's moments on americium are the spins alone, without the orbital moments that spin–orbit coupling brings. In trivalent americium, the usual kind, the orbital moment cancels the spin, so americium may really have no moment.", "r²SCAN puts the filled 5f levels of americium too high and the empty ones too low, so the real gap may be much wider than r²SCAN's, as it was by 1.5 to 2 eV in our tests of three dioxides.", "The ground state's two gaps alone don't show whether spin–orbit coupling has inverted the bands.", "With spin–orbit coupling a gap in r²SCAN is usually too narrow, unless the bands are inverted, so it needn't be nearer the real one than the gap without.", "r²SCAN can choose the wrong magnetic order, or give one to a crystal that really has none."], "caution": "The crystal's structure or ground state is in some doubt; see the notes after the results.", "values": {"filled_shells": {"Am 6d": {"electrons_per_atom": 1.2, "centre_eV": -4.47, "lower_mark_eV": -5.6, "upper_mark_eV": -2.6}, "Am 5f": {"electrons_per_atom": 6.2, "centre_eV": -0.7, "lower_mark_eV": -2.5, "upper_mark_eV": -0.2}, "Ti 3d": {"electrons_per_atom": 1.9, "centre_eV": -4.75, "lower_mark_eV": -5.8, "upper_mark_eV": -2.9}, "O 2p": {"electrons_per_atom": 4.8, "centre_eV": -3.93, "lower_mark_eV": -5.6, "upper_mark_eV": -2.5}, "Cl 3p": {"electrons_per_atom": 5.3, "centre_eV": -3.81, "lower_mark_eV": -5.0, "upper_mark_eV": -2.9}}, "shares_within_0.3_eV_of_the_valence_band_top_percent": {"Am 5f": 87, "O 2p": 6, "Cl 3p": 2, "Ti 3d": 1, "Am 6d": 1, "the rest": 1}, "shares_within_0.3_eV_of_the_conduction_band_bottom_percent": {"Am 5f": 87, "Cl 3p": 4, "O 2p": 3, "Am 6d": 3, "Ti 3d": 1, "the rest": 2}, "shares_of_the_highest_filled_state_percent": {"Am 5f": 81, "O 2p": 9, "Cl 3p": 6, "Ti 3d": 2, "Am 6d": 1, "the rest": 1}, "shares_of_the_lowest_empty_state_percent": {"Am 5f": 90, "Am 6d": 3, "Cl 3p": 2, "O 2p": 1, "Ti 3d": 1, "the rest": 3}, "other_spins_edge_below_the_valence_band_top_eV": 2.2, "other_spins_edge_above_the_conduction_band_bottom_eV": 1.31, "top_and_bottom_have_opposite_spins": false}, "structure": {"cell": {"a": 9.785, "b": 3.928, "c": 10.215, "beta": 106.64}, "sites": [["Am", "4i", 0.22, 0, 0.2044], ["Ti", "4i", 0.3795, 0, 0.5641], ["O", "4i", 0.1682, 0, 0.4397], ["O", "4i", 0.3536, 0, 0.7386], ["O", "4i", 0.4234, 0, 0.3805], ["Cl", "4i", 0.1121, 0, 0.9]], "relaxed_in": "r²SCAN", "starting_structure": "a guess, made by putting other elements into another crystal's structure, with its cell estimated from like compounds, by learned potentials and a fit to DFT's volumes"}, "ground_state": {"method": "r²SCAN", "program": "our DFT code", "energy_above_hull_meV_per_atom": 0, "magnetic_order": "ferromagnetic", "kind_of_order_is_decided_in_this_method": false}, "notes_on_the_results": {"notes": ["The remaining notes are on the crystal's structure and ground state.", "The magnetic order is undecided, since the lowest states are too close to rank with confidence.", "The gap depends on the order: in r²SCAN and on the same k-points, another state, with opposed spins and no net moment, has a gap that is 0.10 eV wider."]}, "run_times": {"this_property": ["Our DFT code, r²SCAN single point with density of states (12 atoms, 8×8×8 k-mesh, 16×16×16 k-mesh for the density of states, spin-polarised): 1.9 min on 16 vCPUs (AMD EPYC)."]}}